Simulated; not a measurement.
{"film": "amorphous In–W–Zn oxide (In:W:Zn = 3:1:2)", "defect": "one added H", "series": "Added H atoms in amorphous In–W–Zn oxide (In:W:Zn = 3:1:2), from site to site", "method": "Plane-wave PAW DFT in our DFT code, at the one k-point (¼, ¼, ¼) and at the film's own fixed lattice. r²SCAN found the structures, with the middle of a smooth cutoff at 330 eV in the searches and then at 540 eV. HSE06, DD-PBE0 and HISS are single points at those structures, at 510 eV. DD-PBE0 has 1/ε∞ = 0.254 of exact exchange, by the film's calculated ε∞, and HISS is a double range-separated hybrid. An even number of electrons was relaxed without spin, and then tested for a lower magnetic state in r²SCAN, but in the hybrids' single points only at saddles with a narrow gap, and where W has about a fifth or more of r²SCAN's highest filled level. \"HSE06, relaxed\" is no single point, but has each structure converged again in HSE06. At each charge DFT relaxed starting structures about the site, and for a full shell that stayed there a learned potential proposed more. The lowest form at the site was taken, which needn't be the lowest in the cell. Where hops were searched, it then settled, step by step, into any lower minimum that it reaches with its electrons kept, either over less than 0.2 eV or, if that minimum is no hop away, by a way no higher than its lowest hop. Values are for the settled form unless they say otherwise. No search was made for single electrons on one or two W ions, which r²SCAN may not hold. H was searched throughout one sphere, of radius 3.5 Å about an O, so its forms lie at different places. At +1 it's a hydroxyl. At −1 it was searched as H⁻ on metal, and separately as a hydroxyl beside two electrons that metals trap within 4.2 Å of the H, and a level takes the lower of those in each method unless it says otherwise. That second search mostly began by drawing two metals together as the O between them made way, or by making room for a lone pair on any Sn, Sb or Ge. It had no learned potential, hops or settling, so how fast its form arises is unknown, and charge 0 wasn't started from it. A hop moves an O or H by over 1.5 Å to another site, or changes what an H is bonded to. It keeps any trapped electrons at every minimum and saddle on its way, and in r²SCAN has a barrier back of at least 0.15 eV. Its barrier is r²SCAN's highest saddle over the start, with no zero-point energy or correction for images. Where it has several, those within 0.1 eV of that one were tested too, and some lower ones, as where its prefactor is large. Its rate adds the waiting time over any of them that lengthens the wait by a quarter or more in some method. An untested one may still be the slowest. A rate is along that one way, and counts no time in any minimum but the start. A hop's end may fall further. A single hop may be undone, so these aren't the activation energies of diffusion. Climbing-image nudged elastic bands (NEBs) ran towards the likeliest neighbouring minima. A saddle was sought at each hump, and any that converged was relaxed down both sides, until saddles, or NEBs with no hump, joined the two ends, or a few rounds had run. The lowest hops found are given, with each sort of end in turn. Rates are from harmonic transition-state theory with quantum modes and no thermal expansion, times Skodje and Truhlar's tunnelling factor for a parabolic barrier. A prefactor is one saddle's rate divided by exp(−barrier/kT), so it includes the zero-point energy, which the barrier leaves out. Every method's rate has r²SCAN's prefactor, in which any other mode within 15 cm⁻¹ of zero counts as 15. The modes are the whole cell's, at the lower cutoff. Structures and charges are r²SCAN's. A metal counts as bonded to O and to H within 2.65 and 2.45 Å for In, 2.55 and 2.25 Å for W and 2.5 and 2.25 Å for Zn. A bond to O is broken or made if it passes that by 0.15 Å on both sides. Coordinates are in Å from the O, the vacant site, the H or the middle of two H.", "film's_making": "The film is modelled by 6 cubic and periodic cells of 155 atoms, with no surface and no hydrogen of their own. They're fully oxidised (In at +3, W at +6, Zn at +2), so no cation dopes them, and they have no carriers. A learned potential cooled each from a melt, at 30 K/ps from 1,900 to 700 K, at no pressure. Its cations began mixed at random, and cells so small can't show whether they would separate. r²SCAN relaxed the cells to zero pressure, though a cube keeps a shear stress, mostly of 1 to 2 GPa, and aged them: it put a vacancy (neutral, and +2) or a proton at each O, or a hydride beside each metal atom, relaxed, undid that and relaxed again, and kept forms that were over 0.04 eV lower with no O–O or metal–metal bond. A wider search can still find lower ones. A sputtered or ALD film isn't made so, and its structure may differ.", "known_errors": "A random sample of defects was repeated, across some tens of amorphous oxides of In or Sn with various other cations. At the same structures, 55 r²SCAN barriers differed in VASP by 0.04 eV (root mean square; 5% of their mean). Against the RPA at the same structures, 227 barriers differed by 14% of their mean in r²SCAN, 8% in HSE06, 7% in DD-PBE0 and 18% in HISS (root mean squares). On average r²SCAN's were 7% lower, and HISS's 7% higher. The following tests are of the same methods in amorphous In–Ga–Zn oxides, and not in this film. At 34 sites r²SCAN's search was repeated with twice the effort and another seed. Of their 50 lowest barriers, 37 stayed within 0.05 eV. The rest moved by a median of 24%, and three several-fold, mostly as the defect began in another form. At the full cutoff and with opposite finite differences, 12 hops' r²SCAN prefactors moved by 0.08 of a decade (root mean square; 20%), but the harmonic approximation itself wasn't tested. Converged again in cells eight times as large, in r²SCAN at the lower cutoff, 61 barriers moved by 0.10 eV (root mean square; 12% of their mean), and most where the defect rearranges the film widely. Nine more had saddles whose filled level lay over r²SCAN's conduction edge or within 0.3 eV of it, and at least four of those ionised. Even with their electrons kept at the defect, the nine fell by 25% on average (17% in HSE06 at those structures), and two by over 75%. ", "lab_check": "Nothing that this method gives for defects in this film has been checked against measurements. Against six measured amorphous oxides with Sn or Mg, HSE06's gaps were on average 31% too narrow, and HISS's and DD-PBE0's 12 and 15% off (root mean squares). What follows is of the same method in oxides of In, Ga and Zn alone. We found no measurement of single hops in a film, or of H⁻'s, so only H⁺'s long-range diffusion was tested. For H⁺ in crystalline In₂O₃, HSE06's diffusivity at 450 °C was 6 times the measured one, within our bar of 30 times, but its activation energy was 44% (0.21 eV) too high, which misses our bar of 25%. In amorphous InGaZnO₄, HSE06's diffusivity (a geometric mean of eight cells) was off from four measured ones by a factor of 12 (from the logarithms' root mean square), within the bar of 30, being about 12 times too low at 100 °C and 19 times too high at 400. Its activation energy was 54% (0.44 eV) over the slope through those four, which misses the bar of 25%, and the other methods' were 46 to 68% over. The search was widened after the first comparison, in which HSE06 had a factor of 14 and 61%. The four are from one study, by way of a later paper's figure, of films rich in H whose ratio we took to be 1:1:1, and don't lie on one line: deuterium's slope up to 200 °C is 0.89 eV, and H's from 300 °C is 1.29. In crystalline ZnO, where we set no bar as measured slopes disagree, HSE06's diffusivity at 300 °C was about 85 times two measured ones, which traps may lower. Models of films' anneals and transistors' drift that were built on like calculations have missed their tests against measurements.", "cell": {"atoms": "In30 W10 Zn20 O95", "side_Å": 12.83, "film's_density_g/cm³": 6.67}, "site": "cell 1, site 63, an O that was chosen at random, apart from its cell's others", "charges": [{"charge": "+1", "start": {"hydrogen_is": "a hydroxyl", "hydrogen": [{"nearest_O_Å": 0.967, "next_O_Å": 2.29, "between_those_O_Å": 2.69, "nearest_O's_metals": "In at 2.21 Å (6 O), W at 2.23 Å (6 O), In at 2.25 Å (5 O)", "Bader_charge_e": 0.59}]}, "search": "17 relaxations at neighbouring places, 26 NEBs and 38 saddles", "hops": [{"hop": "the proton moves to another O", "saddles_on_the_way": 1, "H_moves_Å": [1.41], "film's_change": {"furthest_move": "In by 0.34 Å", "bonds_made": "1 In–O"}, "saddle": {"its_unstable_mode_moves_most": "H", "hydrogen": [{"nearest_O_Å": 1.205, "next_O_Å": 1.22, "between_those_O_Å": 2.36, "nearest_O's_metals": "W at 2.15 Å (6 O), In at 2.20 Å (6 O), In at 2.22 Å (7 O)", "Bader_charge_e": 0.61}], "atoms_within_3.5_Å_of_the_moving_H_xyz": "H 0.00 0.00 0.00; O -0.21 -1.09 0.46; O -0.35 1.08 -0.45; In -1.90 0.17 1.16; In 0.03 0.41 -2.49; O -1.79 -0.94 -1.70; O 1.78 -0.57 -2.21; W -1.47 -2.45 -0.64; O -0.89 1.54 2.41; In 0.40 3.01 -0.23; Zn 2.87 0.59 -1.10; O 2.19 -1.08 2.02; In 0.28 -2.20 2.29; O 2.41 2.32 -0.24; O -2.84 -1.65 0.74; O -0.11 -3.12 -1.54", "imaginary_wavenumber_cm⁻¹": 887}, "end": {"hydrogen_is": "a hydroxyl", "hydrogen": [{"nearest_O_Å": 0.975, "next_O_Å": 1.95, "between_those_O_Å": 2.61, "nearest_O's_metals": "In at 2.17 Å (5 O), In at 2.24 Å (5 O), In at 2.52 Å (7 O)", "Bader_charge_e": 0.59}]}, "end_over_the_start_eV": {"r²SCAN": 0.0, "HSE06": 0.05, "DD-PBE0": 0.05, "HISS": 0.12, "HSE06, relaxed": 0.03}, "barrier_eV": {"r²SCAN": 0.26, "HSE06": 0.27, "DD-PBE0": 0.27, "HISS": 0.32, "HSE06, relaxed": 0.26}, "barrier's_range_across_methods": {"eV": 0.07, "percent_of_their_mean": 24}, "repeats": [{"method": "Exact exchange with RPA correlation in our DFT code, on r²SCAN's orbitals, with a screening cutoff of 200 eV and at the same k-point and structures. The program warns of so coarse a mesh, but in one InGaZnO₄ cell a 2×2×2 one moved a level and two barriers by under 0.01 eV (about 1% of a barrier).", "barrier_eV": 0.35}], "zero-point_change_eV": -0.11, "rates": {"100 °C": {"prefactor_THz": 81.0, "log10_of_the_rate_per_second": {"r²SCAN": 10.4, "HSE06": 10.3, "DD-PBE0": 10.2, "HISS": 9.5, "HSE06, relaxed": 10.4}, "range_in_decades": 0.9, "H's_rate_over_D's": 4.5}, "250 °C": {"prefactor_THz": 24.0, "log10_of_the_rate_per_second": {"r²SCAN": 10.9, "HSE06": 10.8, "DD-PBE0": 10.7, "HISS": 10.3, "HSE06, relaxed": 10.9}, "range_in_decades": 0.6, "H's_rate_over_D's": 3.0}, "400 °C": {"prefactor_THz": 13.0, "log10_of_the_rate_per_second": {"r²SCAN": 11.1, "HSE06": 11.1, "DD-PBE0": 11.1, "HISS": 10.7, "HSE06, relaxed": 11.2}, "range_in_decades": 0.5, "H's_rate_over_D's": 2.4}}}, {"hop": "the proton moves to another O", "saddles_on_the_way": 1, "H_moves_Å": [1.99], "film's_change": {"furthest_move": "O by 0.31 Å"}, "saddle": {"its_unstable_mode_moves_most": "H", "hydrogen": [{"nearest_O_Å": 1.185, "next_O_Å": 1.34, "between_those_O_Å": 2.51, "nearest_O's_metals": "Zn at 2.03 Å (4 O), Zn at 2.07 Å (4 O), In at 2.11 Å (5 O)", "Bader_charge_e": 0.61}], "atoms_within_3.5_Å_of_the_moving_H_xyz": "H 0.00 0.00 0.00; O 0.62 0.37 -0.94; O -0.86 -0.21 1.01; In -1.01 1.59 -1.53; Zn 1.93 1.66 -0.07; O -1.09 -2.19 -0.83; W -2.36 -1.43 0.14; O 1.96 -2.01 0.06; O -2.69 0.10 -0.91; O -1.54 2.46 0.28; W 2.23 -1.21 1.64; Zn 1.85 -0.51 -2.34; O 2.97 0.33 0.92; O 1.30 -0.07 2.88; In -0.63 -1.17 3.03; In -2.51 1.31 1.71; Zn 0.52 -3.15 -1.21", "imaginary_wavenumber_cm⁻¹": 1079}, "end": {"hydrogen_is": "a hydroxyl", "hydrogen": [{"nearest_O_Å": 0.976, "next_O_Å": 2.16, "between_those_O_Å": 2.88, "nearest_O's_metals": "Zn at 2.07 Å (4 O), Zn at 2.12 Å (4 O), In at 2.17 Å (5 O)", "Bader_charge_e": 0.61}]}, "end_over_the_start_eV": {"r²SCAN": 0.16, "HSE06": 0.17, "DD-PBE0": 0.17, "HISS": 0.18, "HSE06, relaxed": 0.16}, "barrier_eV": {"r²SCAN": 0.62, "HSE06": 0.64, "DD-PBE0": 0.65, "HISS": 0.73, "HSE06, relaxed": 0.63}, "barrier's_range_across_methods": {"eV": 0.11, "percent_of_their_mean": 17}, "zero-point_change_eV": -0.13, "rates": {"100 °C": {"prefactor_THz": 730.0, "log10_of_the_rate_per_second": {"r²SCAN": 6.5, "HSE06": 6.3, "DD-PBE0": 6.1, "HISS": 5.0, "HSE06, relaxed": 6.3}, "range_in_decades": 1.5, "H's_rate_over_D's": 5.5}, "250 °C": {"prefactor_THz": 160.0, "log10_of_the_rate_per_second": {"r²SCAN": 8.2, "HSE06": 8.1, "DD-PBE0": 8.0, "HISS": 7.2, "HSE06, relaxed": 8.1}, "range_in_decades": 1.1, "H's_rate_over_D's": 3.2}, "400 °C": {"prefactor_THz": 76.0, "log10_of_the_rate_per_second": {"r²SCAN": 9.2, "HSE06": 9.1, "DD-PBE0": 9.0, "HISS": 8.4, "HSE06, relaxed": 9.1}, "range_in_decades": 0.8, "H's_rate_over_D's": 2.5}}}, {"hop": "the proton moves to another O", "saddles_on_the_way": 1, "H_moves_Å": [2.03], "film's_change": {"furthest_move": "O by 0.26 Å"}, "saddle": {"its_unstable_mode_moves_most": "H", "hydrogen": [{"nearest_O_Å": 1.119, "next_O_Å": 1.38, "between_those_O_Å": 2.42, "nearest_O's_metals": "Zn at 2.00 Å (4 O), W at 2.04 Å (5 O), In at 2.53 Å (6 O)", "Bader_charge_e": 0.63}], "atoms_within_3.5_Å_of_the_moving_H_xyz": "H 0.00 0.00 0.00; O 0.90 -0.20 0.64; O -1.18 -0.43 -0.57; In -1.09 -1.67 1.17; W 1.93 -1.58 -0.46; O 0.67 -2.74 0.53; O 2.72 -0.07 -1.16; Zn 2.15 0.73 1.90; In -2.78 1.00 -0.35; O -2.27 -0.19 2.15; Zn 1.76 1.27 -2.27; O -1.67 2.13 -1.70; O -2.12 2.21 1.25; O 0.64 0.13 -3.36", "imaginary_wavenumber_cm⁻¹": 760}, "end": {"hydrogen_is": "a hydroxyl", "hydrogen": [{"nearest_O_Å": 0.971, "next_O_Å": 2.48, "between_those_O_Å": 2.79, "nearest_O's_metals": "Zn at 2.02 Å (4 O), W at 2.16 Å (5 O), In at 2.46 Å (6 O)", "Bader_charge_e": 0.6}]}, "end_over_the_start_eV": {"r²SCAN": 0.71, "HSE06": 0.72, "DD-PBE0": 0.72, "HISS": 0.76, "HSE06, relaxed": 0.72}, "barrier_eV": {"r²SCAN": 1.04, "HSE06": 1.07, "DD-PBE0": 1.08, "HISS": 1.16, "HSE06, relaxed": 1.06}, "barrier's_range_across_methods": {"eV": 0.12, "percent_of_their_mean": 11}, "zero-point_change_eV": -0.1, "rates": {"100 °C": {"prefactor_THz": 52.0, "log10_of_the_rate_per_second": {"r²SCAN": -0.3, "HSE06": -0.7, "DD-PBE0": -0.8, "HISS": -1.9, "HSE06, relaxed": -0.6}, "range_in_decades": 1.6, "H's_rate_over_D's": 3.8}, "250 °C": {"prefactor_THz": 17.0, "log10_of_the_rate_per_second": {"r²SCAN": 3.2, "HSE06": 2.9, "DD-PBE0": 2.9, "HISS": 2.1, "HSE06, relaxed": 3.0}, "range_in_decades": 1.1, "H's_rate_over_D's": 2.7}, "400 °C": {"prefactor_THz": 9.7, "log10_of_the_rate_per_second": {"r²SCAN": 5.2, "HSE06": 5.0, "DD-PBE0": 4.9, "HISS": 4.3, "HSE06, relaxed": 5.1}, "range_in_decades": 0.9, "H's_rate_over_D's": 2.2}}}]}, {"charge": "−1", "start": {"hydrogen_is": "H on metal", "hydrogen": [{"nearest_O_Å": 2.38, "its_metals": "In at 1.76 Å (4 O), Zn at 1.80 Å (4 O)", "Bader_charge_e": -0.39}]}, "search": "22 relaxations at neighbouring places, 28 NEBs and 28 saddles", "hops": [{"hop": "H moves among the metals", "saddles_on_the_way": 1, "H_moves_Å": [2.04], "film's_change": {"furthest_move": "O by 1.47 Å", "move_over_0.5_Å": "9 O, 1 Zn and 2 In", "bonds_broken": "5 In–O and 1 Zn–O", "bonds_made": "4 In–O"}, "saddle": {"its_unstable_mode_moves_most": "O", "hydrogen": [{"nearest_O_Å": 2.295, "its_metals": "In at 1.74 Å (4 O), Zn at 1.90 Å (4 O)", "Bader_charge_e": -0.38}], "moving_O's_metals": "Zn at 2.01 Å (4 O), In at 2.05 Å (5 O), W at 2.46 Å (5 O)", "atoms_within_3.5_Å_of_the_moving_O_xyz": "O 0.00 0.00 0.00; Zn -1.84 -0.19 -0.80; In -0.46 0.35 1.97; H -0.63 -1.13 -1.94; W 2.36 0.52 -0.46; O 2.22 0.43 1.30; In 0.59 -2.25 -1.41; O 2.23 -0.96 -1.45; O -2.56 -0.25 1.22; O 1.64 1.99 -1.22; O -0.22 2.45 1.60; In -0.07 2.92 -0.36; O -2.19 1.80 -0.92", "imaginary_wavenumber_cm⁻¹": 83}, "end": {"hydrogen_is": "H on metal", "hydrogen": [{"nearest_O_Å": 2.447, "its_metals": "Zn at 1.63 Å (3 O), In at 1.85 Å (5 O)", "Bader_charge_e": -0.42}]}, "end_over_the_start_eV": {"r²SCAN": 0.07, "HSE06": 0.12, "DD-PBE0": 0.13, "HISS": 0.12, "HSE06, relaxed": 0.13}, "barrier_eV": {"r²SCAN": 0.39, "HSE06": 0.43, "DD-PBE0": 0.43, "HISS": 0.44, "HSE06, relaxed": 0.44}, "barrier's_range_across_methods": {"eV": 0.05, "percent_of_their_mean": 11}, "repeats": [{"method": "Exact exchange with RPA correlation in our DFT code, on r²SCAN's orbitals, with a screening cutoff of 200 eV and at the same k-point and structures. The program warns of so coarse a mesh, but in one InGaZnO₄ cell a 2×2×2 one moved a level and two barriers by under 0.01 eV (about 1% of a barrier).", "barrier_eV": 0.4}], "zero-point_change_eV": -0.03, "rates": {"100 °C": {"prefactor_THz": 36.0, "log10_of_the_rate_per_second": {"r²SCAN": 8.3, "HSE06": 7.7, "DD-PBE0": 7.8, "HISS": 7.6, "HSE06, relaxed": 7.7}, "range_in_decades": 0.6, "H's_rate_over_D's": 0.9}, "250 °C": {"prefactor_THz": 35.0, "log10_of_the_rate_per_second": {"r²SCAN": 9.8, "HSE06": 9.4, "DD-PBE0": 9.4, "HISS": 9.3, "HSE06, relaxed": 9.3}, "range_in_decades": 0.5, "H's_rate_over_D's": 1.0}, "400 °C": {"prefactor_THz": 34.0, "log10_of_the_rate_per_second": {"r²SCAN": 10.6, "HSE06": 10.3, "DD-PBE0": 10.3, "HISS": 10.2, "HSE06, relaxed": 10.3}, "range_in_decades": 0.4, "H's_rate_over_D's": 1.0}}}, {"hop": "from H on metal to a hydroxyl", "saddles_on_the_way": 1, "H_moves_Å": [1.42], "film's_change": {"furthest_move": "O by 0.81 Å", "move_over_0.5_Å": "3 O and 1 Zn", "bonds_made": "1 In–O"}, "saddle": {"its_unstable_mode_moves_most": "H", "hydrogen": [{"nearest_O_Å": 1.385, "next_O_Å": 2.62, "between_those_O_Å": 3.36, "nearest_O's_metals": "Zn at 2.02 Å (4 O), In at 2.13 Å (5 O), In at 2.34 Å (5 O)", "its_metals": "In at 1.86 Å (4 O), Zn at 2.24 Å (4 O)", "Bader_charge_e": 0.04}], "atoms_within_3.5_Å_of_the_moving_H_xyz": "H 0.00 0.00 0.00; O -0.28 1.27 0.48; In 0.79 -1.56 -0.64; Zn -2.14 0.68 -0.06; O 2.35 -0.03 -1.16; O 2.21 0.64 1.67; In -0.34 1.12 2.61; W 2.76 1.17 0.05; O -2.37 0.34 2.00; O 1.05 -2.92 1.05; O -3.04 -0.67 -1.12; O -0.80 -2.73 -1.82; O -1.65 -2.87 0.94; O -1.39 -0.28 -3.13", "imaginary_wavenumber_cm⁻¹": 939}, "end": {"hydrogen_is": "a hydroxyl", "hydrogen": [{"nearest_O_Å": 1.0, "next_O_Å": 2.7, "between_those_O_Å": 2.92, "nearest_O's_metals": "Zn at 2.05 Å (4 O), In at 2.17 Å (5 O), In at 2.42 Å (5 O)", "Bader_charge_e": 0.49}], "trapped_electrons": {"of_the_highest_filled_level": "In with 4 O has 34% (and gains 1.00 e)"}}, "end_over_the_start_eV": {"r²SCAN": 0.27, "HSE06": 0.21, "DD-PBE0": 0.22, "HISS": 0.35, "HSE06, relaxed": 0.22}, "barrier_eV": {"r²SCAN": 0.63, "HSE06": 0.65, "DD-PBE0": 0.67, "HISS": 0.81, "HSE06, relaxed": 0.66}, "barrier's_range_across_methods": {"eV": 0.18, "percent_of_their_mean": 26}, "zero-point_change_eV": -0.08, "rates": {"100 °C": {"prefactor_THz": 240.0, "log10_of_the_rate_per_second": {"r²SCAN": 5.8, "HSE06": 5.6, "DD-PBE0": 5.4, "HISS": 3.4, "HSE06, relaxed": 5.5}, "range_in_decades": 2.4, "H's_rate_over_D's": 2.7}, "250 °C": {"prefactor_THz": 110.0, "log10_of_the_rate_per_second": {"r²SCAN": 8.0, "HSE06": 7.8, "DD-PBE0": 7.6, "HISS": 6.2, "HSE06, relaxed": 7.7}, "range_in_decades": 1.7, "H's_rate_over_D's": 1.9}, "400 °C": {"prefactor_THz": 79.0, "log10_of_the_rate_per_second": {"r²SCAN": 9.2, "HSE06": 9.0, "DD-PBE0": 8.9, "HISS": 7.8, "HSE06, relaxed": 9.0}, "range_in_decades": 1.3, "H's_rate_over_D's": 1.7}}}]}], "note_on_the_runs": "A run of rough relaxations has up to four, with the time of all and the steps of the longest.", "run_times": ["rough r²SCAN relaxations of a search, in our DFT code, 11 runs (156 atoms): 162 to 1,901 s each on 4 vCPUs (AMD EPYC, Intel Xeon).", "rough r²SCAN bands, with their saddles and descents, in our DFT code, 54 runs (156 atoms): 220 to 9,831 s each on 4 vCPUs (AMD EPYC, Intel Xeon).", "r²SCAN saddle search and single point, in our DFT code, 5 runs (156 atoms): 431 to 1,077 s each on 8 vCPUs (Intel Xeon).", "single points in HSE06, DD-PBE0, HISS, with the search for lower states, in our DFT code, 10 runs (156 atoms): 667 to 2,881 s each on 16 vCPUs (AMD EPYC, Intel Xeon).", "HSE06 saddle search and single point, in our DFT code, 5 runs (156 atoms): 902 to 2,374 s each on 16 vCPUs (AMD EPYC, Intel Xeon).", "r²SCAN relaxation and single point, in our DFT code, 5 runs (156 atoms): 359 to 743 s each on 8 vCPUs (Intel Xeon).", "HSE06 relaxation and single point, in our DFT code, 5 runs (156 atoms): 440 to 1,530 s each on 16 vCPUs (AMD EPYC, Intel Xeon).", "the whole cell's rough r²SCAN force constants, by finite differences, in our DFT code, 4 runs (156 atoms): 2,534 to 3,949 s each on 16 vCPUs (AMD EPYC, Intel Xeon).", "single point with r²SCAN, then the RPA, in our DFT code, 4 runs (156 atoms): 92 to 113 s each on one H100.", "the whole cell's rough r²SCAN force constants, by finite differences, in our DFT code, 3 runs (156 atoms): 178 to 214 s each on one H100."]}